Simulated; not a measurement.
{"formula": "TaNiTe5", "space_group": "Cmcm", "property": "Bader charges", "method": {"name": "r²SCAN+rVV10, with Bader's analysis of the density", "program": "our DFT code", "known_error": "In our tests on over 100 crystals, our DFT code's and VASP's mean charges of an element differed by 0.01 e in the median, and by about 0.3 e at most, in perchlorates, where our DFT code's match a calculation with all the electrons."}, "notes": ["Sites are numbered by element in the order of the structure's list, and are given only where an element's atoms differ by 0.05 e or more.", "A Bader charge is not an oxidation state: in a salt it's usually smaller, and in an alloy it also counts how the atoms share the space.", "Our own script averages the atoms' charges, and gives any maximum of the density on a bond between two like atoms of a non-metal or metalloid to those atoms.", "Electrons between the atoms, as in an electride, count as an atom's unless the density has a maximum there.", "The values leave out spin–orbit coupling."], "structure": {"cell": {"a": 3.682, "b": 13.438, "c": 15.102}, "sites": [["Ni", "4a", 0, 0, 0], ["Ta", "4c", 0, 0.4884, 0.25], ["Te", "4c", 0, 0.8298, 0.25], ["Te", "8f", 0, 0.0993, 0.1446], ["Te", "8f", 0, 0.3957, 0.0741]], "relaxed_in": "r²SCAN+rVV10", "starting_structure": "a calculated one from the Materials Project"}, "values": {"mean_charges_e": {"Ni": 0.04, "Ta": 1.38, "Te": -0.28}, "charges_of_unlike_sites_e": {"Te1": -0.42, "Te2": -0.36, "Te3": -0.14}, "mean_basin_volumes_Å3": {"Ni": 12.4, "Ta": 14.7, "Te": 31.9}}, "ground_state": {"method": "r²SCAN+rVV10", "program": "our DFT code", "energy_above_hull_meV_per_atom": 0, "magnetic_order": "none"}, "run_times": {"this_property": ["Our DFT code, r²SCAN+rVV10 single point with Bader charges (14 atoms, 324 k-points): 25 s on 16 vCPUs (AMD EPYC)."]}}